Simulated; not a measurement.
{"formula": "SrCa3Se4", "space_group": "Cmmm", "property": "lattice thermal conductivity", "of": {"temperature_K": 600}, "method": {"name": "the phonons' Boltzmann equation with three-phonon, four-phonon and isotope scattering, and wave-like tunnelling between branches, on forces from r²SCAN+rVV10", "program": "The DFT code, phono3py 4.13 and FourPhonon 1.3, with our own scripts for the force constants", "known_error": "In our test of r²SCAN near 300 K on 44 crystals that are bonded in three dimensions, it lay typically 13% above single crystals' measured values and 50% above polycrystals', and one in ten was off by a factor of 2."}, "notes": ["Sr and Ca are ordered here on sites with like surroundings, over which a real sample may mix them at random. The conductivity is the ordered model's. Scattering by disorder is left out, so the disordered alloy's may be several times lower, above all where it mixes unlike masses.", "The conductivity is a mean over directions, for the perfect lattice as it is at 0 K, whether or not that survives to this temperature.", "The force constants were fitted to the forces in 140 randomly displaced supercells, with Born charges found by perturbation theory with r²SCAN.", "The strongest bonds set the cubic forces' share, which says little of a loosely held atom.", "The carriers' medians are weighted by the heat that each mode carries, and that of the free path needn't be the product of the other two. These medians follow whichever modes still carry the heat, so more scattering can raise them.", "Branches are counted from the lowest at each wavevector.", "The phonons' mesh has 1,530 wavevectors, and a listed mode's share of the heat is that of all its equivalent wavevectors together. The modes nearest Γ also stand for the longer waves that the mesh misses, so their shares, and those of the lowest frequencies, depend on the mesh. The four-phonon rates are sampled at random, so the lifetime and share of a mode that is scattered mostly that way can be far off.", "Tunnelling between branches is in the conductivity, and is left out of the shares of the heat and of the medians.", "An element's sites are numbered in the order in which the structure lists them.", "Wavevectors q are in the reciprocal axes of the conventional cell. After ≡ comes the shortest equivalent one.", "The remaining notes are on the crystal's structure and ground state.", "The gap in r²SCAN+rVV10 is typically 20 to 30% too narrow, by our tests."], "structure": {"cell": {"a": 8.481, "b": 11.99, "c": 4.239}, "sites": [["Sr", "2a", 0, 0, 0], ["Ca", "2b", 0.5, 0, 0], ["Ca", "4f", 0.25, 0.25, 0.5], ["Se", "4h", 0.2589, 0, 0.5], ["Se", "4i", 0, 0.2544, 0]], "relaxed_in": "r²SCAN+rVV10", "starting_structure": "a calculated one from the Alexandria database"}, "values": {"conductivity_W_per_m_K": 4.7, "conductivity_by_axis_W_per_m_K": {"a": 4.7, "b": 4.2, "c": 5.1}, "isotopically_pure_conductivity_W_per_m_K": 4.7, "conductivity_in_100_nm_grains_W_per_m_K": 3.1, "conductivity_by_axis_within_one_100_nm_grain_W_per_m_K": {"a": 3.2, "b": 2.8, "c": 3.4}, "frequency_below_which_heat_is_carried_in_100_nm_grains_cm-1": {"50%": 80, "90%": 136}, "percent_of_heat_by_the_lowest_three_branches_in_100_nm_grains": 59, "lattice_thermal_diffusivity_mm2_per_s": 3.1, "isochoric_heat_capacity_MJ_per_m3_K": 1.52, "heat_carriers": {"median_free_path_nm": 19, "median_speed_km_per_s": 2.4, "median_lifetime_ps": 8.4, "percent_of_heat_capacity_that_carries_half_the_heat": 2.1}, "frequency_below_which_heat_is_carried_cm-1": {"50%": 60, "90%": 126}, "percent_of_heat_by_frequency_cm-1": {"0 to 20": 16, "20 to 40": 18, "40 to 60": 16, "60 to 80": 15, "80 to 100": 15, "100 to 120": 7, "120 to 140": 7, "140 to 160": 2, "over 160": 3}, "percent_of_heat_by_branch": {"1": 40, "2": 18, "3": 14, "4": 5, "5": 4, "6": 2, "7 to 24": 17}, "modes_that_carry_the_most_heat": [{"branch": 1, "at": "q = (1/9, 1/5, 1/17)", "equivalent_wavevectors": 8, "frequency_cm-1": 22, "speed_km_per_s": 2.5, "lifetime_ps": 160, "percent_of_heat": 3.4}, {"branch": 1, "at": "q = (0, 0, 1/17)", "equivalent_wavevectors": 2, "frequency_cm-1": 12, "speed_km_per_s": 2.6, "lifetime_ps": 460, "percent_of_heat": 3.0}, {"branch": 1, "at": "q = (1/9, 0, 1/17)", "equivalent_wavevectors": 4, "frequency_cm-1": 16, "speed_km_per_s": 2.5, "lifetime_ps": 280, "percent_of_heat": 3.0}, {"branch": 1, "at": "q = (1/9, 0, 0)", "equivalent_wavevectors": 2, "frequency_cm-1": 11, "speed_km_per_s": 2.6, "lifetime_ps": 400, "percent_of_heat": 2.5}, {"branch": 1, "at": "q = (0, 1/5, 0)", "equivalent_wavevectors": 2, "frequency_cm-1": 14, "speed_km_per_s": 2.5, "lifetime_ps": 300, "percent_of_heat": 2.4}, {"branch": 2, "at": "q = (0, 1/5, 0)", "equivalent_wavevectors": 2, "frequency_cm-1": 14, "speed_km_per_s": 2.5, "lifetime_ps": 300, "percent_of_heat": 2.4}, {"branch": 2, "at": "q = (1/9, 0, 1/17)", "equivalent_wavevectors": 4, "frequency_cm-1": 16, "speed_km_per_s": 2.5, "lifetime_ps": 220, "percent_of_heat": 2.4}, {"branch": 1, "at": "q = (1/9, 2/5, 1/17)", "equivalent_wavevectors": 8, "frequency_cm-1": 33, "speed_km_per_s": 2.4, "lifetime_ps": 77, "percent_of_heat": 1.2}], "heat_capacity_weighted_anharmonic_linewidth_percent_of_frequency": 2.3, "that_linewidth_without_four_phonon_scattering_percent": 1.2, "cubic_forces_at_classical_thermal_displacements_percent_of_harmonic": 26, "four_phonon_percent_of_heat_carrying_phonons_scattering": 18, "tunnelling_percent_of_conductivity": 6}, "ground_state": {"method": "r²SCAN+rVV10", "program": "dft", "energy_above_hull_meV_per_atom": 12, "magnetic_order": "none"}, "notes_on_the_results": {"notes": ["The conductivity would be 28% higher without four-phonon scattering, and unchanged in the relaxation-time approximation.", "Our own correction for the longest sound waves, which phono3py's mesh samples poorly, gives 8% of the conductivity.", "The grains' walls are taken to scatter every phonon. The conductivity in grains includes 0.26 W/(m K) of tunnelling, which was calculated again with the walls' scattering added to the modes' widths. The values by axis within one grain include tunnelling.", "Tunnelling isn't calculated again for the mean values without four-phonon scattering and with one isotope of each element, but is held at 0.26 W/(m K).", "By the fitted force constants, the lowest optical mode at Γ is 80 cm⁻¹, moving the atoms mostly along a, with 62% of its kinetic energy on Se (40% on Se2 and 22% on Se1), 19% on Sr and 18% on Ca (14% on Ca2); and the lowest mode of the waves that double the cell, at the zone-boundary point q = (1, 0, 0) ≡ (0, 1, 0), is 57 cm⁻¹, moving the atoms mostly along c, with 53% of its kinetic energy on Se (53% on Se1), 35% on Sr and 12% on Ca (12% on Ca1). A mode can be low because its atoms are heavy, so these shares needn't show which atom is held most loosely.", "A separate calculation of its harmonic spectrum, by frozen waves, found no imaginary mode at its own wavevectors."]}, "run_times": {"this_property": ["Drawing of randomly displaced supercells: 1 s on 4 vCPUs (AMD EPYC).", "r²SCAN+rVV10 single point, 110 runs: from 5 s (40 atoms, 4 k-points) to 20 s (40 atoms, 12 k-points) on 16 vCPUs (AMD EPYC), summing to 22 min.", "r²SCAN+rVV10 single point, 34 runs (24 atoms): from 11 s (8 k-points) to 27 s (12 k-points) on 4 vCPUs (AMD EPYC), summing to 11 min.", "r²SCAN DFPT permittivity and Born charges with their ground state (8 atoms, 80 k-points, further k-points of its own for the field's response): 15 s on 16 vCPUs (AMD EPYC).", "phono3py and FourPhonon, phonon Boltzmann transport with three-phonon scattering and randomly sampled four-phonon processes, after a fit of force constants to given forces (8 atoms, 1,530 three-phonon q-points): 3.7 min on 16 vCPUs (AMD EPYC).", "Together these used 7.5 vCPU-hours."]}}